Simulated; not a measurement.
{"formula": "AgCuCdSiSe4", "space_group": "I-4", "property": "point defect", "of": {"defect": "Cd on Ag's site"}, "method": {"name": "HSE06 supercell at one k-point, with the atoms held where r²SCAN left them after a search in PBEsol, and corrected for its size", "program": "VASP 6.6.1, with our DFT code for the band gap and the permittivities, and pydefect 0.10.1 for the correction"}, "notes": ["Charges from +1 to −1 were calculated, in a supercell of 48 atoms whose images lie 10.8 Å apart. There, at one mean-value k-point, away from Γ, VASP relaxed ten defect structures with PBEsol, and then, with r²SCAN, the best at each charge that the defect held. A relaxation stops, often at its first step in the second functional, once it is predicted to gain under 4 meV more in the first or 8 meV in the second, and that gain is counted. One that runs out of steps may have up to 50 meV left. The size correction (after Kumagai and Oba) uses a static permittivity of 10.1 to 11.6 by axis.", "Only the nearest neighbours are listed, so longer bonds may be left out.", "A shallow level's depth isn't the hybrid's own, since the model takes its mass and permittivity from the study in r²SCAN.", "The remaining notes are on the crystal's structure and ground state.", "r²SCAN puts Cu's and Ag's filled d levels too high, so such a compound's gap is typically 0.6 to 1.1 eV too narrow, and can close."], "caution": "Some of these results are doubtful; see the notes after them.", "values": {"host_band_gap_eV": 1.37, "stable_charges": [1, 0], "transition_levels": [{"charges": "+1/0", "above_valence_band_eV": 1.36, "below_conduction_band_eV": 0.01, "kind": "shallow donor"}]}, "structure": {"cell": {"a": 5.832, "c": 11.269}, "sites": [["Ag", "2a", 0, 0, 0], ["Cu", "2b", 0, 0, 0.5], ["Cd", "2c", 0, 0.5, 0.25], ["Si", "2d", 0, 0.5, 0.75], ["Se", "8g", 0.2054, 0.2622, 0.6265]], "relaxed_in": "r²SCAN", "starting_structure": "a calculated one from the Open Quantum Materials Database"}, "ground_state": {"method": "r²SCAN", "program": "our DFT code", "energy_above_hull_meV_per_atom": 12, "magnetic_order": "none"}, "notes_on_the_results": {"notes": ["VASP then ran HSE06 on two of the defect's structures and on the perfect cell, with the atoms held. Those are the states that were stable in r²SCAN or might become so, and the hybrid hasn't tested any other charge. The valence-band top is the perfect cell's highest level, moved by r²SCAN's step from its k-point to the true top, and the gap of 1.4 eV is HSE06's by our DFT code.", "As the Fermi level rises through the gap, the defect's charge goes from +1 to 0. (+1/0) is shallow: no deeper state of its electron was found, and a hydrogen-like model with a calculated band mass of 0.13 free-electron masses binds it by roughly 0.014 eV. No negative state was found to be stable in the gap.", "Counting from the valence-band top, the study from r²SCAN's energies, in the same gap, has (+1/0) shallow, about 0.014 eV from the conduction-band bottom by a hydrogen-like model.", "At a charge of +1, it has 4 Se at 2.64 Å, where Ag had 4 Se at 2.63 Å.", "In HSE06 some of the charge is in a band at a charge of 0, so that state is left out.", "At a charge of −1 the extra electrons spread widely from each of the search's usual starting structures that settled in PBEsol, whose conduction band lies too low. So three distorted starting structures were relaxed again at a k-point where that band lies 0.46 eV higher. The lowest structure that kept those electrons localised was relaxed in r²SCAN at the usual k-point, and kept them there too.", "These further numbers aren't settled. A state at a charge of 0 isn't counted, since some of the charge is in a band. If it is counted, then by HSE06's own states, at +1 and 0, (+1/0) lies 0.66 eV inside the conduction band. The energy of so spread an electron depends on the cell. At its one k-point, the perfect crystal's lowest empty level lies 0.99 eV above the conduction-band bottom, and the electron gains up to 0.11 eV by exchange with itself."], "on_the_method": {"known_error": "This sort of defect wasn't checked systematically, but donors' levels deeper than 0.1 eV were 0.3 eV from measured ones on average, and anion vacancies' 0.5 eV."}}, "run_times": {"this_property": ["Our DFT code, r²SCAN single point (8 atoms, 4×4×4 k-mesh): 8 s on 4 vCPUs (AMD EPYC).", "Our DFT code, HSE06 single point with band energies (8 atoms, 75 k-points, bands at 1 k-point): 58 s on 16 vCPUs (AMD EPYC).", "Our DFT code, r²SCAN single point with band energies (8 atoms, 5×5×5 k-mesh, bands at 4 k-points): 15 s on 4 vCPUs (AMD EPYC).", "Our DFT code, r²SCAN DFPT Γ-point phonons, permittivity and Born charges with their ground state (8 atoms, 200 k-points, further k-points of its own for the field's response): 75 s on 16 vCPUs (AMD EPYC).", "pydefect, finite-size charge corrections, 11 runs: 2 to 3 s each on 4 vCPUs (AMD EPYC), summing to 26 s.", "Its runs, timed or not, include those on the perfect crystal, and the semilocal search for the defect's structures."]}}